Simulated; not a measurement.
{"formula": "Rb3Hg2Cl5F2", "space_group": "I4/mmm", "property": "orbital make-up of the electronic states", "method": {"name": "r²SCAN+rVV10, with Löwdin's projections of the states", "program": "our DFT code", "known_error": "In our tests on 61 crystals, our DFT code and VASP agreed within 0.05 eV on a centre and 1 point on a share nine times in ten, but another choice of orbitals often changes a share by 10 to 60% of itself, and typically moves a centre by 0.1 eV, or by 0.3 for an early metal's d and 0.7 for a metal's p."}, "notes": ["Our DFT code projects the states on free atoms' orbitals, made orthogonal by Löwdin's method, and our own script averages over energy, so counts and shares are approximate.", "A shell's centre is the mean energy of the middle 80% of its filled states, over all its element's atoms, and its marks are the means around their 10% and 90% points. Its count includes its share of the bonds, so a formally empty shell has one too.", "What a shell has below the lowest energy that is counted, as in the 2s bands of N, O and F, is left out, so its count can be short.", "Energies are from the valence-band top, and states are counted down to −12 eV, or −17 for Rb 4p and Hg 5d. A shell may have gaps between its marks, so its centre is a mean and needn't be a level. Weight in a distant band can pull a mark far out, and the centre too.", "The shares of the highest filled and the lowest empty state are means over any states that are degenerate with them. Those within 0.3 eV can differ, since a flatter band nearby can outweigh that state.", "These states are calculated without spin–orbit coupling, which would split Hg 5d and Rb 4p."], "caution": "Some of these results are doubtful; see the notes after them.", "values": {"filled_shells": {"Rb 4p": {"electrons_per_atom": 6.0, "centre_eV": -9.48, "lower_mark_eV": -9.6, "upper_mark_eV": -9.4}, "Hg 5d": {"electrons_per_atom": 9.9, "centre_eV": -5.52, "lower_mark_eV": -6.3, "upper_mark_eV": -3.2}, "Cl 3p": {"electrons_per_atom": 5.7, "centre_eV": -2.04, "lower_mark_eV": -4.6, "upper_mark_eV": -1.0}, "F 2p": {"electrons_per_atom": 5.8, "centre_eV": -2.29, "lower_mark_eV": -4.2, "upper_mark_eV": -1.6}}, "shares_within_0.3_eV_of_the_valence_band_top_percent": {"Cl 3p": 65, "Hg 5d": 22, "F 2p": 11, "the rest": 1}, "shares_within_0.3_eV_of_the_conduction_band_bottom_percent": {"F 2p": 14, "Cl 3p": 4, "Hg 5d": 1, "the rest": 81}, "shares_of_the_highest_filled_state_percent": {"Cl 3p": 78, "Hg 5d": 21}, "shares_of_the_lowest_empty_state_percent": {"F 2p": 16, "Hg 5d": 2, "the rest": 83}}, "structure": {"cell": {"a": 5.304, "c": 23.922}, "sites": [["Rb", "2a", 0, 0, 0], ["Rb", "4e", 0, 0, 0.1894], ["Hg", "4e", 0, 0, 0.3902], ["Cl", "2b", 0, 0, 0.5], ["Cl", "8g", 0, 0.5, 0.1046], ["F", "4e", 0, 0, 0.2984]], "relaxed_in": "r²SCAN+rVV10", "starting_structure": "a calculated one from the Alexandria database"}, "ground_state": {"method": "r²SCAN+rVV10", "program": "our DFT code", "energy_above_hull_meV_per_atom": 92, "magnetic_order": "none"}, "notes_on_the_results": {"notes": ["The highest energy at which Rb 4p holds most of the states is −9.31 eV, and the next band begins 2.85 eV above that.", "The rest of the states lies in shells that aren't named, such as most elements' outer s, or in no orbital, as between the atoms. At the conduction-band bottom it is so large that the named shells are a poor description. Most metals' empty p shells aren't projected on, so their neighbours' counts and shares take in part of that weight.", "The remaining notes are on the crystal's structure and ground state.", "At its size, the gap in r²SCAN+rVV10 is typically 20 to 40% too narrow, by our tests, and can be under half the real one."]}, "run_times": {"this_property": ["Our DFT code, r²SCAN+rVV10 single point with density of states (12 atoms, 5×5×5 k-mesh, 11×11×11 k-mesh for the density of states): 33 s on 16 vCPUs (Intel Xeon)."]}}